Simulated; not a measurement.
{"formula": "Cs2HgSn3S8", "space_group": "P2_12_12_1", "property": "relaxed structure and ground state", "method": {"name": "revPBE", "program": "dft", "in_general": "The crystal is relaxed with density functional theory in a plane-wave PAW code, using revPBE, a GGA functional, with spin. DFT starts from a learned potential's guess (PET-MAD or PET-OMat) where that lies near the starting structure, and from the starting structure too where the guess goes far. A few collinear magnetic orders are tried wherever a moment survives, and the relaxation keeps the starting symmetry unless such an order lowers it. All this is at 0 K, for perfectly ordered crystals, without zero-point energy, spin–orbit coupling, a Hubbard U or long-range dispersion forces."}, "structure": {"cell": {"a": 8.053, "b": 14.598, "c": 18.66}, "sites": [["Cs", "4a", 0.2218, 0.2248, 0.1627], ["Cs", "4a", 0.2467, 0.1435, 0.5642], ["Hg", "4a", 0.0288, 1.0108, 0.3533], ["Sn", "4a", 0.0243, 0.4717, 0.6492], ["Sn", "4a", 0.2301, 0.4496, 0.983], ["Sn", "4a", 0.228, 0.4648, 0.3172], ["S", "4a", -0.0144, 0.0754, 0.7448], ["S", "4a", 0.0161, 0.5855, 0.5496], ["S", "4a", 0.0184, 0.908, 0.2364], ["S", "4a", 0.0224, 0.9002, 0.4641], ["S", "4a", 0.2205, 0.8778, 0.8559], ["S", "4a", 0.2311, 0.6208, 0.1505], ["S", "4a", 0.2365, 0.6086, 0.9369], ["S", "4a", 0.2305, 0.6228, 0.3641]], "relaxed_in": "revPBE", "starting_structure": "a measured one from the Crystallography Open Database", "before_relaxation": {"space_group": "P2_12_12_1", "cell": {"a": 7.667, "b": 12.341, "c": 17.901}, "sites": [["Cs", "4a", 0.2379, 0.1837, 0.1593], ["Cs", "4a", 0.2458, 0.1368, 0.5541], ["Hg", "4a", 0.0301, 0.9951, 0.3503], ["Sn", "4a", 0.0148, 0.4811, 0.6516], ["Sn", "4a", 0.231, 0.4269, 0.9842], ["Sn", "4a", 0.2344, 0.4534, 0.3196], ["S", "4a", 0.0041, 0.0988, 0.7388], ["S", "4a", 0.0041, 0.6121, 0.5509], ["S", "4a", 0.0246, 0.8854, 0.2294], ["S", "4a", 0.0326, 0.871, 0.4628], ["S", "4a", 0.2288, 0.8666, 0.854], ["S", "4a", 0.231, 0.6222, 0.1593], ["S", "4a", 0.2383, 0.6161, 0.9473], ["S", "4a", 0.2402, 0.6425, 0.3586]]}}, "values": {"volume_Å3_per_atom": 39.17, "density_g_per_cm3": 3.27, "formation_energy_eV_per_atom": -0.597, "band_gap_eV": 1.92, "least_direct_gap_eV": 1.95, "magnetic_order": "none"}, "measured": ["The calculation began from the structure of COD 4001814 (Morris et al., Chemistry of Materials, 2013, doi:10.1021/cm401817r)."], "notes_on_the_results": {"notes": ["Relaxed Cs₂HgSn₃S₈: space group P2_12_12_1, 56 atoms in the primitive cell, 39.17 Å³ per atom, 3.27 g/cm³", "Neighbours: Cs1 has 6 S at 3.80 to 4.07 Å [2 more S at 4.62 to 4.68 Å]. Cs2 has 9 S at 3.80 to 4.51 Å [1 more S at 5.30 Å]. Hg has 4 S at 2.59 to 2.65 Å [HgS₄ tetrahedron, angles 104 to 113°]. Sn1, Sn2 and Sn3 have 4 S at 2.37 to 2.49 Å [SnS₄, with angles of 95 to 119°]. S1 and S2 have 2 Sn at 2.45 to 2.49 Å (102 to 103° apart) and 2 Cs at 4.00 to 4.51 Å. S3 and S5 have 1 Sn at 2.37 to 2.40 Å, 1 Hg at 2.59 to 2.65 Å (Sn–S–Hg 100 to 106°) and 2 Cs at 3.80 to 3.93 Å. S4 has 1 Sn at 2.37 Å, 1 Hg at 2.62 Å (Sn–S–Hg 99°) and 2 Cs at 4.00 and 4.40 Å. S6 has 1 Sn at 2.39 Å, 1 Hg at 2.64 Å (Sn–S–Hg 108°) and 1 Cs at 3.80 Å. S7 has 2 Sn at 2.48 and 2.49 Å (85° apart) and 3 Cs (1 at 3.92, 1 at 4.19 and 1 at 4.33 Å). S8 has 2 Sn at 2.47 and 2.48 Å (85° apart) and 1 Cs at 3.97 Å. The shortest Sn–Sn distance is 3.35 Å and Hg–Sn 3.80 Å.", "DFT ends in this structure from a learned potential's guess, which lay near the starting structure.", "Formation energy: −0.597 eV per atom, from bcc Cs (space group Im-3m), fcc Hg (space group Fm-3m; revPBE puts this form 1 meV per atom lower than α-Hg), grey Sn (space group Fd-3m) and orthorhombic S₈ (space group Fddd).", "Magnetism: no moments survive from a start with parallel spins.", "Band gap (revPBE): 1.92 eV, indirect, from the zone-boundary point k = (0.5, 0.5, 0) to Γ. The least direct gap is 1.95 eV, at Γ. Here k is in the reciprocal axes of the conventional cell."]}, "run_times": {"this_calculation": ["The learned potential PET-MAD, first guess at the structure, which DFT may not use (56 atoms): 11 s on 4 vCPUs (Intel Xeon).", "revPBE single point (56 atoms, 6 k-points, spin-polarised): 47 s on 16 vCPUs (Intel Xeon).", "revPBE relaxation, 3 runs (56 atoms): from 29 s (6 k-points, 2 steps) to 3.6 min (6 k-points, 10 steps) on 16 vCPUs, summing to 5.1 min.", "revPBE single point with band energies, 2 runs (56 atoms, 6 k-points): 85 s (bands at 27 k-points) and 11 min (bands at 69 k-points) on 16 vCPUs.", "Together these used 4.8 vCPU-hours."]}}